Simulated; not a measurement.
{"material": "amorphous Si₆₅Zn₃₅ oxide", "family": "optical oxide films and glasses", "design": {"base": "Si", "second": "Zn", "second_percent": 35, "third": null, "third_percent": 0, "fourth": null, "fourth_percent": 0}, "nominal_atomic_percent": {"O": 62.26, "Si": 24.53, "Zn": 13.21}, "method": "The learned potential PET-MAD-S 1.6 cooled 6 melts of about 98 atoms (starting temperature 3700 to 4300 K) at 81 to 95 K/ps, with its pressure corrected to DFT's, to 45% of their starting temperature, and then to 300 K in a few ps. r²SCAN+rVV10 then relaxed each glass's atoms and volume at 0 K. Springs kept the hot anions from pairing. So fast a quench leaves more disorder than a real glass has, and the composition may really crystallise or unmix. VASP then calculated the cells in r²SCAN+rVV10 at one k-point, without spin. A cell counts as relaxed if no force is over 0.15 eV/Å. A learned potential proposes how the ions follow a strain or a field, and directions in which it slides are pinned. That can leave one cell's modulus a fifth too high. The moduli are Voigt's averages, an upper bound. Neighbours are counted within 1.32 times the cation's usual distance to its three nearest anions, and their means are over the cations. The mean bond length averages each kind of bond's median. The formation energy is from the elements' crystals and molecules, whose runs had their own cutoff and k-meshes, with no correction. The electrons' responses are plain r²SCAN's. The spectrum is of independent electrons on a finer mesh, with the empty bands raised by HSE06's shift. Tauc's line is fitted where α is 30,000 to 200,000 per cm, and no gap is given where it ends well below the cells' lowest transitions. The index is at 633 nm, from ε∞ in a finite field, with that spectrum's dispersion.", "check_against_measurements": {"summary": "Against measurements on dense films and bulk glasses of oxides and oxynitrides, this method's mean error, and its root-mean-square error in a change, were: density 1% low and 5% (45 cases); Young's modulus 18% low and 21% (29 cases); index 1% high and 3% (34 cases); dielectric constant κ 3% low and 37% (76 cases); Tauc gap 13% low and 23% (31 cases, and 1 with no value). Over amorphous materials of all sorts, they were 1% high and 2% for 50 bond lengths, and 1% high and 13% for 53 coordination numbers. No formation energy or thermal conductivity was compared.", "properties": {"density": {"bar": "met", "least_change_taken_as_resolved": "12%"}, "Young's modulus": {"bar": "missed, with an error in a change of 21% (23% among films), against a bar of 11% and 64% for predicting no change", "least_change_taken_as_resolved": "26%"}, "refractive index": {"bar": "missed, with an error in a change of 4.1% among films, against a bar of 3.5% and 19% for predicting no change", "least_change_taken_as_resolved": "7%"}, "dielectric constant κ": {"bar": "missed, with an error in a change of 37% (45% among films), against a bar of 15% and 90% for predicting no change", "least_change_taken_as_resolved": "57%"}, "Tauc gap": {"bar": "missed, with an error in a change of 23%, against a bar of 9% and 39% for predicting no change", "least_change_taken_as_resolved": "26%"}, "mean bond length": {"bar": "missed, with an error in a change of 2.7% among films, against a bar of 2% and 22% for predicting no change", "least_change_taken_as_resolved": "4%"}, "mean coordination number": {"bar": "missed, with an error in a change of 13% (15% among films), against a bar of 10% and 69% for predicting no change", "least_change_taken_as_resolved": "17%"}}}, "density_g_per_cm3": {"mean": 3.028, "standard_error": 0.045, "cells": 6}, "youngs_modulus_gpa": {"mean": 63.579, "standard_error": 2.878, "cells": 6}, "refractive_index": {"mean": 1.581, "standard_error": 0.008, "cells": 4}, "static_dielectric_constant": {"mean": 6.061, "standard_error": 0.259, "cells": 4}, "tauc_gap_ev": {"mean": 4.448, "standard_error": 0.111, "cells": 4}, "mean_coordination": {"mean": 3.982, "standard_error": 0.015, "cells": 6}, "mean_bond_length_angstrom": {"mean": 1.743, "standard_error": 0.002, "cells": 6}, "formation_energy_ev_per_atom": {"mean": -2.585, "standard_error": 0.005, "cells": 6}, "reuss_lower_bound_on_youngs_modulus_gpa": 56.914, "neighbours": {"O": {"Si": {"number": 1.576, "median_distance_angstrom": 1.622}, "Zn": {"number": 0.837, "median_distance_angstrom": 1.972}}, "Si": {"O": {"number": 4.0, "median_distance_angstrom": 1.622}}, "Zn": {"O": {"number": 3.949, "median_distance_angstrom": 1.972}}}, "spectrum": {"note": "Near and below the gap it includes the defect states that so fast a quench leaves.", "photon_energy_ev": [3.4, 3.9, 4.4, 4.9, 5.4, 5.9, 6.4, 6.9, 7.4], "epsilon_2": [0.0, 0.0, 0.003, 0.025, 0.057, 0.187, 0.309, 0.402, 0.485]}, "notes_on_the_results": {"remarks": ["HSE06's highest filled and lowest empty levels at Γ, which may be a defect's, lie 4.35, 5.05, 4.64, 5.05 eV apart in the cells. It puts the six levels on each side of the gap 1.34 eV further apart, on average, than r²SCAN does.", "Tauc's line is fitted to the cells' mean r²SCAN spectrum of independent electrons, raised by that much, where α is 30,000 to 200,000 cm⁻¹. α first reaches 10,000 cm⁻¹ at 5.45 eV and 100,000 cm⁻¹ at 7.30 eV.", "The cells' own indices are 1.589, 1.593, 1.558, 1.585, and those cells' mean density is 3.052 g/cm³."]}, "run_times": ["melt and quench on the learned potential PET-MAD-S 1.6 (with VASP's single points, to correct its pressure), 6 runs (98 to 101 atoms): 3,765 to 8,318 s each on 4 vCPUs (AMD EPYC, Intel Xeon).", "r²SCAN+rVV10 relaxation in VASP, 6 runs (98 to 101 atoms): 689 to 4,106 s each on 16 vCPUs (AMD EPYC, Intel Xeon).", "r²SCAN response to a field in VASP, 4 runs (98 to 101 atoms): 1,002 to 2,077 s each on 16 vCPUs (AMD EPYC, Intel Xeon).", "r²SCAN+rVV10 force constants in VASP, 4 runs (98 to 101 atoms): 1,300 to 1,923 s each on 16 vCPUs (AMD EPYC).", "r²SCAN+rVV10 elastic constants in VASP, 6 runs (98 to 101 atoms): 1,594 to 3,095 s each on 16 vCPUs (AMD EPYC, Intel Xeon).", "HSE06 levels in VASP, 4 runs (98 to 101 atoms): 125 to 231 s each on 16 vCPUs (AMD EPYC, Intel Xeon).", "r²SCAN optical spectrum in VASP, 4 runs (98 to 101 atoms): 393 to 773 s each on 16 vCPUs (AMD EPYC, Intel Xeon).", "r²SCAN response to a field in VASP (again, by damped steps, as the Born charges had missed their sum rule), 2 runs (98 atoms): 1,152 to 1,429 s each on 16 vCPUs (Intel Xeon)."]}